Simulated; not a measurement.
{"formula": "SrBi2S4", "space_group": "Pnma", "property": "effective masses", "method": {"name": "r²SCAN+rVV10 without spin–orbit coupling or phonons, as the bare bands' conductivity masses, averaged over each edge's carriers at 300 K", "program": "The DFT code and BoltzTraP2 26.3.1", "known_error": "Without spin–orbit coupling, masses in compounds of Tl, Pb, Bi, Po or At can be far off, and in our tests on two lead chalcogenides were about four times the measured ones or more."}, "notes": ["A carrier's mass is the harmonic mean over directions.", "The distance to the next band is the least at one k-point, among the states within 0.1 eV of the edge.", "Spin–orbit coupling on its heavy atoms can change the masses markedly.", "The remaining notes are on the crystal's structure and ground state.", "Without spin–orbit coupling, the gap in r²SCAN+rVV10 of a compound of Pb, Bi or Po can be far wider than the real one, as it is in PbTe and Bi₂Te₃.", "With spin–orbit coupling a gap in r²SCAN+rVV10 is usually too narrow, so it needn't be nearer the real one than the gap without."], "values": {"electron_mass_mₑ": 0.75, "electron_masses_by_direction_mₑ": {"along b": 0.37, "along c": 0.91, "along a": 6.1}, "electron_density_of_states_mass_mₑ": 1.4, "effective_density_of_conduction_states_at_300_K_per_cm3": 4.2e+19, "conduction_bottom_at": "Γ", "distance_to_the_next_conduction_band_eV": 0.0, "hole_mass_mₑ": 1.4, "hole_masses_by_direction_mₑ": {"along c": 0.77, "along b": 2.2, "along a": 2.7}, "hole_density_of_states_mass_mₑ": 2.9, "effective_density_of_valence_states_at_300_K_per_cm3": 1.3e+20, "valence_top_at": "Γ", "distance_to_the_next_valence_band_eV": 0.0}, "structure": {"cell": {"a": 12.122, "b": 4.042, "c": 14.677}, "sites": [["Sr", "4c", 0.2433, 0.25, 0.1624], ["Bi", "4c", 0.0702, 0.25, 0.3882], ["Bi", "4c", 0.0784, 0.25, 0.8995], ["S", "4c", 0.0869, 0.25, 0.5828], ["S", "4c", 0.2892, 0.25, 0.816], ["S", "4c", 0.3646, 0.25, 0.5325], ["S", "4c", 0.4796, 0.25, 0.2838]], "relaxed_in": "r²SCAN+rVV10", "starting_structure": "a guess, made by putting other elements into another crystal's structure, and relaxing or resizing it with learned potentials"}, "ground_state": {"method": "r²SCAN+rVV10", "program": "dft", "energy_above_hull_meV_per_atom": 1, "magnetic_order": "none"}, "notes_on_the_results": {"notes": ["The remaining notes are on the crystal's structure and ground state.", "An estimate puts this formula's other structure higher. It rests on a stored DFT result in the DFT code's r²SCAN+D3, shifted by a fit to the scale of the DFT code's r²SCAN+rVV10. Only the shift depends on a structure that a learned potential relaxed."]}, "run_times": {"this_property": ["r²SCAN+rVV10 single point with band energies, 6 runs (28 atoms, 12 k-points): from 17 s (bands at 24 k-points) to 1.9 min (bands at 320 k-points) on 16 vCPUs (AMD EPYC), summing to 8.3 min.", "r²SCAN+rVV10 single point with band energies (28 atoms, 12 k-points, bands at 1 k-point): 24 s on 4 vCPUs (AMD EPYC).", "BoltzTraP2, band interpolation and Boltzmann transport (28 atoms, 10 bands, 631 irreducible k-points): 9 s on 4 vCPUs (Intel Xeon).", "Together these used 2.3 vCPU-hours."]}}